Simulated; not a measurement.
{"formula": "Y3Co2", "space_group": "Pnnm", "property": "relaxed structure and formation energy", "method": {"name": "r²SCAN", "program": "dft", "known_error": "On magnetic metals in our tests, it missed measured formation enthalpies by 0.08 eV per atom and volumes by 2% on average. Its competing phases and elements may have used one too. Put on one zero, their energies agreed within 0.13 meV per atom in nine of ten, but about one magnetic run in fifty ended in another state."}, "notes": ["A learned potential took the relaxation's first steps, and DFT finished it. No distortion of lower symmetry was looked for, except any that an order of spins or orbitals brings, so the crystal may be unstable against one.", "The hull is built from a list of measured and predicted phases of these elements, in the same method. Most of those were relaxed by a learned potential and then loosely by DFT, which in a few left the potential's cell as it was.", "In our tests the cohesive energies of 22 transition metals missed by 0.4 eV per atom on average, and a compound carries its elements' errors in proportion.", "The states at the Fermi level are averaged over about 0.1 eV.", "A label such as Y1 counts that element's sites, in the structure's order.", "Our list of phases has no other structure of this formula, so none was compared.", "r²SCAN puts the magnetic metals Cr, Fe and Co too low in energy beside many of their compounds, so one that has been made can seem unstable, most of all where that element is among its competing phases. In our tests, the formation energies of CoSb, Co₂P, Zr₂Co, HfCo₂, FeGe, FeSi and Cr₃Si lay about 0.1 to 0.2 eV per atom above measured ones, but those of Pt's alloys with Cr or Fe (CrPt₃, FePt, FePt₃ and Fe₃Pt) lay about as far below.", "r²SCAN can give a metal moments that are too large, or that the real one lacks, and can choose the wrong order."], "caution": "Some of these results are doubtful; see the notes after them.", "values": {"formation_energy_eV_per_atom": -0.042, "energy_above_hull_meV_per_atom": 51, "cohesive_energy_eV_per_atom": 4.4, "band_gap_eV": 0.0, "states_at_fermi_level_per_eV_per_atom": 0.65, "unenhanced_sommerfeld_coefficient_mJ_per_K2_per_mol_of_atoms": 1.52, "density_g_per_cm3": 5.5, "volume_Å3_per_atom": 23.21, "magnetic_order": "ferrimagnetic", "kind_of_order_is_decided_in_this_method": false, "net_moment_μB_per_formula_unit": 0.62, "dimensions_of_bonding": 3, "is_polar": false, "nearest_neighbours_Å": {"Co–Co": 2.26, "Y–Co": 2.79}, "neighbours": {"Y1": "7 Co at 2.90 to 3.15 Å and 7 Y at 3.51 to 3.71 Å", "Y2": "3 Co (2 at 2.83 and 1 at 3.09 Å) and 9 Y at 3.51 to 3.72 Å", "Y3": "4 Co (2 at 2.79 and 2 at 2.95 Å) and 8 Y at 3.56 to 3.71 Å", "Co1": "1 Co at 2.26 Å and 7 Y at 2.79 to 3.15 Å", "Co2": "2 Co at 2.26 Å (124° apart) and 7 Y at 2.90 to 3.09 Å"}, "lowest_mixture_of_other_formulas": [{"formula": "YCo", "space_group": "R-3m", "share_of_atoms": 0.8, "formation_energy_eV_per_atom": -0.116, "structure_is_from": "the Materials Project"}, {"formula": "Y", "share_of_atoms": 0.2}], "energy_above_that_mixture_meV_per_atom": 51}, "measured": ["Measured at an unlisted temperature: a = 9.389 Å, b = 12.248 Å and c = 3.975 Å (Moreau et al., Acta Crystallographica B 31, 747, 1975; COD 2106563). The relaxed volume is 1.5% larger. In the measured cell, the relaxed fractional coordinates put every atom within 0.16 Å of its measured place.", "Measured: density 5.58 g/cm³ (single crystal, X-ray density, X-ray diffraction).", "Measured: volume 22.86 Å³/atom (diffraction)."], "structure": {"cell": {"a": 9.495, "b": 12.102, "c": 4.039}, "sites": [["Y", "4g", 0.0685, 0.1387, 0], ["Y", "4g", 0.1302, 0.6149, 0], ["Y", "4g", 0.3088, 0.8777, 0], ["Co", "4g", 0.3483, 0.2779, 0], ["Co", "4g", 0.3911, 0.4619, 0]], "relaxed_in": "r²SCAN", "before_relaxation": {"source": "a measured one from the Crystallography Open Database", "space_group": "Pnnm", "cell": {"a": 9.389, "b": 12.248, "c": 3.975}, "sites": [["Y", "4g", 0.074, 0.137, 0], ["Y", "4g", 0.127, 0.613, 0], ["Y", "4g", 0.307, 0.872, 0], ["Co", "4g", 0.36, 0.269, 0], ["Co", "4g", 0.383, 0.462, 0]]}}, "notes_on_the_results": {"notes": ["The formation energy is relative to hcp Y (ferromagnetic in r²SCAN, unlike the real metal; the moments lower it by about 40 meV per atom) and ferromagnetic fcc Co (lower in r²SCAN than its usual form).", "The magnetic order is undecided, since the lowest states are too close to rank with confidence.", "In its magnetic order, a distortion shifts atoms by up to 0.04 Å, which is averaged out in the structure that is given."]}, "run_times": {"relaxation_and_ground_state": ["r²SCAN single point (20 atoms, 20 k-points, spin-polarised): 34 s on 4 vCPUs (AMD EPYC).", "r²SCAN single point, 14 runs: from 13 s (20 atoms, 108 k-points, light settings) to 4.5 min (40 atoms, 120 k-points, spin-polarised) on 16 vCPUs, summing to 17 min.", "r²SCAN relaxation, 3 runs (spin-polarised): from 72 s (20 atoms, 84 k-points, 7 steps) to 4.5 min (40 atoms, 48 k-points, 6 steps) on 16 vCPUs (AMD EPYC), summing to 8.2 min.", "r²SCAN single point, 45 runs (spin-polarised, light settings): from 2.6 min to 24 min (both of those: 20 atoms, 108 k-points) on 16 vCPUs, summing to 9.1 h.", "r²SCAN single point, with its SCF unconverged (40 atoms, 48 k-points, spin-polarised, light settings): 5.2 min on 16 vCPUs (AMD EPYC).", "r²SCAN single point with band energies (40 atoms, 120 k-points, bands at 102 k-points, spin-polarised): 4.4 min on 16 vCPUs (AMD EPYC).", "Together these used 155 vCPU-hours."]}}